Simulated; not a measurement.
{"formula": "La3CuSiS7", "space_group": "P6_3", "property": "surface energy and band edges", "of": {"face": "(0 0 0 1)", "terminations": ["Si, with 4 S at 0.81 Å beneath it as cut", "La3CuS3, with 4 S at 1.55 Å beneath it as cut"]}, "method": {"name": "r²SCAN on a slab", "program": "dft"}, "notes": ["The cut breaks 12.9 La–S (3.02 to 3.17 Å), 1.1 Cu–Cu (2.93 Å) and 1.1 Si–S (2.10 Å) bonds per nm², for the two new faces together.", "The Cu–Cu pairs were taken for bonds by their distances alone. Here those atoms are at most weakly bonded to each other, so those pairs are better read as contacts.", "The slab's two sides differ, so its energy and stress are their means, and any pair of numbers is in the order of the terminations.", "The slab is bare and stoichiometric. A learned potential (PET-OMat) chose its cut.", "The remaining notes are on the crystal's structure and ground state.", "r²SCAN puts Cu's and Ag's filled d levels too high, so such a compound's gap is typically 0.6 to 1.1 eV too narrow, and can close."], "caution": "Some of these results are doubtful; see the notes after them.", "values": {"mean_surface_energy_J_per_m2": null, "ionisation_energy_eV": null, "electron_affinity_eV": null}, "structure": {"cell": {"a": 10.358, "c": 5.851}, "sites": [["La", "6c", 0.1233, 0.3568, 0], ["Cu", "2a", 0, 0, 0.0223], ["Si", "2b", "1/3", "2/3", 0.4138], ["S", "2b", "1/3", "2/3", 0.7732], ["S", "6c", 0.0843, 0.2466, 0.5135], ["S", "6c", 0.1161, 0.5899, 0.2752]], "relaxed_in": "r²SCAN", "starting_structure": "a calculated one from the Materials Project", "slab": {"atoms": 72, "thickness_A": 17.6, "surface_cell": {"a": 10.36, "b": 10.36, "gamma": 120.0}}}, "ground_state": {"method": "r²SCAN", "program": "dft", "energy_above_hull_meV_per_atom": 0, "magnetic_order": "none"}, "notes_on_the_results": {"notes": ["As cut, the slab has an electric field inside, from a polar cut or from charge that passes between its sides, and it wasn't relaxed. Another termination of this face needn't have one. Such a field tilts a slab's levels, and makes its energy depend on its thickness. So its figures are unreliable, and none is given as a value."], "on_the_method": {"known_error": "None applies, since it gives no value."}}, "run_times": {"this_property": ["The learned potential PET-OMat, first guess at the structure, which DFT may not use (24 atoms): 8 s on 4 vCPUs (Intel Xeon).", "The learned potential PET-OMat, screening and relaxations of candidate slabs, 5 runs (at most 128 atoms): from 59 s (1 face) to 9.2 min (13 faces) on 16 vCPUs, summing to 14 min.", "r²SCAN relaxation in a fixed cell, 6 runs (cell with vacuum): from 34 s (48 atoms, 6 k-points, 5 steps) to 70 s (72 atoms, 3 k-points, 7 steps) on 16 vCPUs (AMD EPYC), summing to 5.4 min.", "r²SCAN single point, 21 runs: from 20 s (48 atoms, 6 k-points, cell with vacuum) to 14 min (120 atoms, 30 k-points, cell with vacuum) on 16 vCPUs (AMD EPYC), summing to 41 min.", "r²SCAN single point, 5 runs (24 atoms): from 15 s (20 k-points) to 67 s (40 k-points) on 4 vCPUs (AMD EPYC), summing to 3.2 min.", "r²SCAN single point (120 atoms, 25 k-points, cell with vacuum): 8.3 min on 32 vCPUs (AMD EPYC).", "r²SCAN single point with band energies, 3 runs (72 atoms, 8 k-points, bands at 18 k-points, cell with vacuum): 2.7 to 3.3 min each on 16 vCPUs (AMD EPYC), summing to 8.9 min.", "r²SCAN single point with band energies, 2 runs (24 atoms, bands at 1 k-point): 18 s (16 k-points) and 30 s (36 k-points) on 4 vCPUs (AMD EPYC).", "HSE06 single point with band energies (24 atoms, 36 k-points, bands at 2 k-points): 63 s on 32 vCPUs (Intel Xeon).", "HSE06 single point, 3 runs (48 atoms, cell with vacuum): from 16 min (3 k-points) to 38 min (6 k-points) on 16 vCPUs (AMD EPYC), summing to 73 min.", "Together these used 43 vCPU-hours.", "These runs were for 9 cuts of its faces together."]}}